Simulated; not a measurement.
{"formula": "Rb3LiMn2Cl9", "space_group": "P-3m1", "property": "magnetocrystalline anisotropy and orbital moments", "method": {"name": "r²SCAN with spin–orbit coupling, by second variation with a local stand-in for r²SCAN's exchange–correlation kernel in the spins' response", "program": "dft", "known_error": "On 20 ferromagnetic metals in our tests, given their measured structures and orders, it had the measured easy direction for 15 and the anisotropy constant within a factor of two for 10, but another order can reverse its sign."}, "notes": ["The finest k-mesh has 1,080 points, with 198 empty bands and a smearing of 0.1 eV.", "The remaining notes are on the crystal's structure and ground state.", "r²SCAN+U+rVV10 can choose the wrong magnetic order, or give one to a crystal that really has none."], "caution": "The crystal's structure or ground state is in some doubt; see the notes after the results.", "structure": {"cell": {"a": 6.993, "c": 8.607}, "sites": [["Rb", "1a", 0, 0, 0], ["Rb", "2d", "1/3", "2/3", 0.3428], ["Li", "1b", 0, 0, 0.5], ["Mn", "2d", "1/3", "2/3", 0.8265], ["Cl", "3e", 0.5, 0, 0], ["Cl", "6i", 0.1679, 0.8321, 0.6733]], "relaxed_in": "r²SCAN+U+rVV10 (U = 1.7 eV on Mn)", "starting_structure": "a calculated one from the Alexandria database"}, "values": {"anisotropy_constant_MJ_per_m3": null}, "ground_state": {"method": "r²SCAN+U+rVV10", "program": "dft", "energy_above_hull_meV_per_atom": 2, "magnetic_order": "ferromagnetic"}, "notes_on_the_results": {"notes": ["None of the figures below is given as a value, since it is an oxide or a halide that comes out as a metal, which is often false and then spoils the anisotropy.", "Spin–orbit coupling is added to the collinear state by second variation. In r²SCAN the spin moments within atomic spheres are Mn 4.07 μB. This calculation leaves out the U, so its moments and gap differ from the ground state's. The net spin moment gives μ₀M = 0.29 T.", "The easy axis comes out as c. Spins at right angles to it, along a, cost 0.0039 meV per magnetic atom more, so K = 0.0035 MJ/m³, to within about 0.0002 from the k-points and their smearing.", "Orbital moments within atomic spheres, in second variation, with the spins along c and then along a, and positive where parallel to the atom's spin: Mn −0.002 and −0.002 μB.", "The remaining notes are on the crystal's structure and ground state.", "The ground state's Fermi level lies about 0.3 eV below a gap of about 3.1 eV, with 1 hole between them for every 15 atoms.", "The crystal comes out as a metal with its U, which suits insulators: a U favours moments, and an order of charges or orbitals that would open a gap can be missed."]}, "run_times": {"this_property": ["r²SCAN single point with force-theorem magnetic anisotropy, 2 runs (15 atoms, 135 k-points, spin-polarised): 25 s and 3.1 min (1,080-point k-mesh for the non-self-consistent bands) on 16 vCPUs.", "pymatgen, Ewald sums of magnetic dipoles: 1 s on 4 vCPUs (AMD EPYC).", "Together these used 57 vCPU-minutes."]}}